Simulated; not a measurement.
{"formula": "ZnCo2F6", "space_group": "P-31m", "property": "electronic permittivity and Born charges", "method": {"name": "HSE06 perturbation theory, with the ions held, on the structure from r²SCAN+U (U = 2.3 eV on Co), in its magnetic order", "program": "dft", "known_error": "In our tests of HSE06 on 15 magnetic insulators, beside four in which it gave no value or didn't finish, the electronic permittivity was typically 6% from the measured one, and no crystal's mean error was much over 10%, except in two compounds of Eu, whose values were 20 and 51% too high."}, "notes": ["The indices and the reflectance, at normal incidence, hold well below the gap and above the vibrations, and the polarisability is by Clausius and Mossotti's relation. A single permittivity is a mean over directions, and the single index and the reflectance follow from the mean electronic permittivity. The principal indices are listed lowest first, and the birefringence is their spread.", "Tensors have x along a and y in the plane of a and b, and a Born tensor is that of the atom at its site's listed position, with a row for each direction of the field.", "The structure's stability wasn't tested in HSE06.", "The remaining notes are on the crystal's structure and ground state.", "In our tests on five chlorides and bromides, the gap in r²SCAN with a U was up to 1.5 eV too narrow. We have tested no fluoride, whose gap may be several eV too narrow.", "r²SCAN+U can choose the wrong magnetic order, or give one to a crystal that really has none."], "structure": {"cell": {"a": 5.189, "c": 4.392}, "sites": [["Zn", "1a", 0, 0, 0], ["Co", "2d", "1/3", "2/3", 0.5], ["F", "6k", 0.3304, 0, 0.2562]], "relaxed_in": "r²SCAN+U (U = 2.3 eV on Co)", "starting_structure": "a calculated one from the Alexandria database"}, "values": {"electronic_permittivity": 2.41, "refractive_index": 1.55, "principal_refractive_indices": [1.52, 1.568, 1.568], "birefringence": 0.048, "reflectance_below_the_gap": 0.047, "electronic_polarisability_Å3_per_formula_unit": 7.82, "electronic_permittivity_tensor": [[2.46, 0, 0], [0, 2.46, 0], [0, 0, 2.31]], "born_charges_e": [{"site": "Zn", "mean": 2.42, "tensor": [[2.39, 0, 0], [0, 2.39, 0], [0, 0, 2.49]]}, {"site": "Co", "mean": 2.18, "tensor": [[2.29, 0, 0], [0, 2.29, 0], [0, 0, 1.96]]}, {"site": "F", "mean": -1.13, "tensor": [[-1.13, 0, -0.4], [0, -1.2, 0], [-0.44, 0, -1.07]]}]}, "ground_state": {"method": "r²SCAN+U", "program": "dft", "energy_above_hull_meV_per_atom": 34, "magnetic_order": "antiferromagnetic"}, "run_times": {"this_property": ["HSE06 single point (18 atoms, 18 k-points, spin-polarised): 50 s on 16 vCPUs (Intel Xeon).", "HSE06 DFPT permittivity and Born charges with their ground state (18 atoms, 18 k-points, further k-points of its own for the field's response, spin-polarised): 2.3 min on 16 vCPUs (Intel Xeon).", "Together these used 50 vCPU-minutes."]}}